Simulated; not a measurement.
{"formula": "Ca3B2N4", "space_group": "Pnnm", "property": "point defect", "of": {"defect": "interstitial B"}, "method": {"name": "r²SCAN supercell at one k-point, searched from several starting structures in PBEsol, corrected for its size, and set against HSE06's band edges", "program": "VASP 6.6.1, with our DFT code for the band edges and the permittivity, and pydefect 0.10.1 for the correction"}, "notes": ["Charges from +3 to +1 were calculated, in a supercell of 108 atoms whose images lie 12.6 Å apart. There, at one mean-value k-point, away from Γ, VASP relaxed six defect structures with PBEsol, and then, with r²SCAN, the best at each charge that the defect held. A relaxation stops, often at its first step in the second functional, once it is predicted to gain under 4 meV more in the first or 8 meV in the second, and that gain is counted. One that runs out of steps may have up to 50 meV left. The size correction (after Kumagai and Oba) uses a static permittivity of 13.5 to 14.4 by axis.", "Only its likeliest places were calculated, so a lower one may have been missed. Only the nearest neighbours are listed, so longer bonds may be left out.", "The remaining notes are on the crystal's structure and ground state.", "The gap in r²SCAN is typically 20 to 30% too narrow, by our tests."], "caution": "Some of these results are doubtful; see the notes after them.", "values": {"stable_charges": null, "transition_levels": null, "formation_energy_with_fermi_level_at_valence_band_top_eV": null, "formation_energy_with_fermi_level_in_mid_gap_eV": null}, "structure": {"cell": {"a": 7.354, "b": 10.429, "c": 10.191}, "sites": [["Ca", "2a", 0, 0, 0], ["Ca", "2b", 0, 0, 0.5], ["Ca", "2c", 0, 0.5, 0], ["Ca", "4g", 0.2471, 0.2416, 0], ["Ca", "8h", 0.0096, 0.7394, 0.2536], ["B", "4g", 0.259, 0.7399, 0], ["B", "8h", 0.238, 0.0043, 0.2553], ["N", "4g", 0.0773, 0.7457, 0], ["N", "4g", 0.4392, 0.728, 0], ["N", "8h", 0.2067, 0.1031, 0.1762], ["N", "8h", 0.2337, 0.4082, 0.1602]], "relaxed_in": "r²SCAN", "starting_structure": "a calculated one from the Alexandria database"}, "ground_state": {"method": "r²SCAN", "program": "our DFT code", "energy_above_hull_meV_per_atom": 0, "magnetic_order": "none"}, "notes_on_the_results": {"notes": ["The band edges are HSE06's, by our DFT code, 3.6 eV apart. Aligned by the mean electrostatic potential, HSE06's valence-band top lies 0.49 eV below r²SCAN's, and its conduction-band bottom 0.17 eV above r²SCAN's, whose gap is 2.90 eV with the supercell's settings. Unless it is said below, a deep level stays put while those edges move, so its depth changes by that edge's shift.", "The defect's levels aren't settled, since at a charge of +3 a run didn't finish or didn't settle.", "The study goes on without counting those runs of the defect, so none of the numbers below is settled. As the Fermi level rises through the gap, the defect's charge goes from +3 to +1, then 0. (+3/+1) isn't settled: at a charge of +2, the search for a trapped electron found only one that has at most a quarter of its orbital on any one atom, and whose depth this method can't give. Such a carrier can still be a small polaron that one atom shares with its neighbours. By r²SCAN or r²SCAN+rVV10, with the self-interaction taken out, most that we examined had over two thirds of their orbital on seven atoms. Whatever that state's energy, the charges +3 and +1 cross 2.37 eV above the valence-band top and 1.20 eV below the conduction-band bottom. The charge of +1 may not be stable at all, since the state at a charge of +2 may lie lower. (+1/0) isn't settled: at a charge of 0, its electron might trap itself in so polar a crystal, and no distortion that would trap it was calculated. It isn't known whether the defect can turn negative.", "At a charge of +3, it has 3 N at 1.47 to 1.50 Å, and 3 N atoms have moved 1.0 to 1.2 Å towards it. At a charge of +1, it has 2 N at 1.45 to 1.48 Å and 1 B at 1.66 Å, and one N atom has moved 1.4 Å towards it.", "Formation energy, not settled: 1.39 eV with the Fermi level in mid-gap (−3.96 eV at the valence-band top and 4.33 eV or less at the conduction-band bottom), under the conditions of growth that favour the defect most, with a chemical potential, counted from the element at 0 K, of −0.44 eV for B, in equilibrium with solid BN from the Materials Project and solid CaB₆ from the Materials Project. Under the conditions that favour it least, it costs 1.87 eV more. Where the energy is below zero, the defect would form until it had moved the Fermi level.", "At a charge of +3 at least one starting structure didn't settle, or rearranged the whole cell, and is left out.", "These further numbers aren't settled. A state at a charge of +2 isn't counted, since a carrier might trap itself more deeply. If it is counted, then by r²SCAN's own states, at +3, +2 and +1, the metastable (+3/+2) lies 0.43 eV below the conduction-band bottom. At a charge of +2 the search for a trapped electron found one that is bound by 1.20 eV, but only 23% of it lies on its leading atom. The distortion that traps the electron costs 1.56 eV, so that its light would peak at 0.82 eV. With a calculated band mass of 0.45 free-electron masses, a hydrogen-like model would bind the electron at a charge of 0 by roughly 0.031 eV.", "Another form of this crystal is 3 meV per atom lower, so this one may be unstable to a distortion that this supercell can't hold."], "on_the_method": {"known_error": "This sort of defect wasn't checked systematically, but donors' levels deeper than 0.1 eV were 0.4 eV from measured ones on average, and anion vacancies' 0.6 eV; formation energies were 0.5 eV off for Schottky and Frenkel pairs, nearly all in halides, and a like calculation of neutral oxygen vacancies was 0.8 eV off."}}, "run_times": {"this_property": ["Our DFT code, r²SCAN single point (54 atoms, 3×3×3 k-mesh): 15 s on 16 vCPUs (AMD EPYC).", "Our DFT code, HSE06 single point (54 atoms, 3×3×3 k-mesh): 4.8 min on 32 vCPUs (AMD EPYC).", "Our DFT code, r²SCAN single point with band energies (54 atoms, 36 k-points, bands at 4 k-points): 28 s on 16 vCPUs (AMD EPYC).", "Our DFT code, r²SCAN DFPT Γ-point phonons, permittivity and Born charges with their ground state (54 atoms, 24 k-points, further k-points of its own for the field's response): 4.8 min on 16 vCPUs (AMD EPYC).", "pydefect, finite-size charge corrections, 12 runs: 2 to 4 s each on 4 vCPUs, summing to 29 s.", "Its runs, timed or not, include those on the perfect crystal, and any on an element, but not those behind its hull of competing phases."]}}